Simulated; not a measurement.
{"material": "amorphous Hf₅₄Al₁₉Si₁₉Sr₈ oxide", "family": "amorphous high-κ oxides", "design": {"base": "Hf", "second": "Si", "second_percent": 19, "third": "Al", "third_percent": 19, "fourth": "Sr", "fourth_percent": 8, "nitrogen": 0}, "nominal_atomic_percent": {"Al": 6.73, "Hf": 19.12, "O": 64.6, "Si": 6.73, "Sr": 2.83}, "method": "One cell of this glass, which learned potentials quenched from the melt and DFT then relaxed. One cell's values scatter about the glass's. Springs kept the hot anions from pairing. So fast a quench leaves more disorder than a real glass has, and the composition may really crystallise or unmix. VASP then calculated the cells in r²SCAN+rVV10 at one k-point, without spin. A cell counts as relaxed if no force is over 0.15 eV/Å. A learned potential proposes how the ions follow a strain or a field, and directions in which it slides are pinned. That can leave one cell's modulus a fifth too high. The moduli are Voigt's averages, an upper bound. Neighbours are counted within 1.32 times the cation's usual distance to its three nearest anions, and their means are over the cations. The mean bond length averages each kind of bond's median. The formation energy is from the elements' crystals and molecules, whose runs had their own cutoff and k-meshes, with no correction. The electrons' responses are plain r²SCAN's. The spectrum is of independent electrons on a finer mesh, with the empty bands raised by HSE06's shift. Tauc's line is fitted where α is 30,000 to 200,000 per cm, and no gap is given where it ends well below the cells' lowest transitions. The index is at 633 nm, from ε∞ in a finite field, with that spectrum's dispersion.", "check_against_measurements": {"summary": "Against measurements on dense films and bulk glasses of oxides and oxynitrides, this method's mean error, and its root-mean-square error in a change, were: density 1% low and 5% (45 cases); Young's modulus 18% low and 21% (29 cases); index 1% high and 3% (34 cases); dielectric constant κ 3% low and 37% (76 cases); Tauc gap 13% low and 23% (31 cases, and 1 with no value). Over amorphous materials of all sorts, they were 1% high and 2% for 50 bond lengths, and 1% high and 13% for 53 coordination numbers. No formation energy or thermal conductivity was compared.", "properties": {"density": {"bar": "met", "least_change_taken_as_resolved": "12%"}, "Young's modulus": {"bar": "missed, with an error in a change of 21% (23% among films), against a bar of 11% and 64% for predicting no change", "least_change_taken_as_resolved": "26%"}, "refractive index": {"bar": "missed, with an error in a change of 4.1% among films, against a bar of 3.5% and 19% for predicting no change", "least_change_taken_as_resolved": "7%"}, "dielectric constant κ": {"bar": "missed, with an error in a change of 37% (45% among films), against a bar of 15% and 90% for predicting no change", "least_change_taken_as_resolved": "57%"}, "Tauc gap": {"bar": "missed, with an error in a change of 23%, against a bar of 9% and 39% for predicting no change", "least_change_taken_as_resolved": "26%"}, "mean bond length": {"bar": "missed, with an error in a change of 2.7% among films, against a bar of 2% and 22% for predicting no change", "least_change_taken_as_resolved": "4%"}, "mean coordination number": {"bar": "missed, with an error in a change of 13% (15% among films), against a bar of 10% and 69% for predicting no change", "least_change_taken_as_resolved": "17%"}}}, "atoms_in_the_cell": {"Al": 6, "Hf": 19, "O": 64, "Si": 7, "Sr": 3}, "density_g_per_cm3": 6.777, "youngs_modulus_gpa": 137.115, "mean_coordination": 5.6, "mean_bond_length_angstrom": 2.041, "formation_energy_ev_per_atom": -3.479, "static_dielectric_constant": 12.928, "refractive_index": 1.893, "tauc_gap_ev": 5.762, "bulk_modulus_gpa": 104.504, "shear_modulus_gpa": 53.505, "electronic_dielectric_constant": 3.499, "hse06_gap_between_levels_at_gamma_ev": 5.665, "failures": [], "structure_from_the_learned_potential": {"cubic_cell_side_angstrom": 10.762, "positions_angstrom": {"Al": [[5.647, 9.371, 4.722], [7.833, 7.405, 5.434], [8.901, 9.202, 7.638], [8.076, 10.213, 3.923], [6.707, 1.039, 1.7], [8.946, 1.173, 10.561]], "Hf": [[5.368, 4.51, 6.69], [6.434, 0.017, 9.344], [3.771, 6.437, 4.575], [9.484, 2.563, 2.646], [3.627, 9.342, 10.429], [3.602, 0.718, 2.82], [5.701, 8.392, 1.718], [3.993, 5.544, 0.812], [0.597, 0.192, 7.617], [9.051, 2.193, 7.764], [3.805, 1.48, 7.907], [1.206, 1.343, 10.754], [0.143, 0.252, 4.145], [3.045, 6.912, 8.287], [0.099, 7.301, 9.473], [2.78, 9.599, 5.541], [5.198, 3.587, 3.442], [9.156, 9.399, 1.231], [1.72, 3.979, 3.355]], "O": [[10.325, 1.344, 9.442], [7.736, 1.656, 9.253], [4.391, 10.601, 9.049], [0.127, 1.996, 6.845], [9.02, 6.75, 8.587], [10.226, 0.523, 1.129], [4.96, 7.942, 3.697], [1.912, 10.476, 3.432], [2.336, 7.875, 4.381], [3.951, 6.011, 6.608], [5.596, 2.7, 5.302], [5.703, 1.211, 0.271], [2.574, 0.568, 6.557], [4.256, 9.946, 1.742], [7.853, 2.354, 6.24], [6.548, 7.096, 6.576], [1.925, 5.183, 4.846], [0.631, 9.963, 5.738], [8.203, 10.306, 10.458], [9.329, 4.114, 8.405], [0.027, 3.103, 1.103], [0.627, 2.153, 3.567], [9.08, 8.306, 6.183], [2.035, 10.304, 0.415], [7.068, 9.227, 8.029], [7.267, 8.644, 4.305], [5.97, 6.232, 1.342], [10.51, 9.074, 8.447], [3.794, 5.201, 2.971], [5.797, 1.049, 7.341], [6.795, 0.145, 5.057], [9.0, 1.031, 3.884], [7.83, 3.72, 3.366], [3.805, 3.336, 7.094], [2.154, 8.011, 9.784], [4.292, 2.649, 9.498], [1.949, 4.846, 1.424], [5.552, 1.649, 2.834], [8.63, 6.014, 4.777], [1.997, 0.988, 8.914], [7.221, 10.209, 2.296], [10.264, 4.419, 3.417], [10.503, 8.219, 0.548], [3.154, 1.812, 1.005], [3.327, 2.733, 3.608], [0.056, 5.578, 10.553], [9.74, 9.499, 3.273], [1.546, 3.348, 9.986], [5.756, 9.273, 10.667], [8.119, 1.977, 1.224], [2.41, 8.424, 7.052], [7.714, 7.891, 1.027], [4.935, 9.044, 6.31], [9.208, 0.139, 7.316], [1.117, 6.242, 8.005], [3.866, 7.58, 1.009], [5.514, 5.135, 4.775], [4.971, 3.685, 1.162], [4.302, 10.49, 4.411], [7.793, 5.391, 10.366], [4.842, 7.853, 8.643], [8.561, 5.828, 2.103], [6.882, 4.868, 7.96], [3.563, 5.511, 9.703]], "Si": [[7.563, 6.255, 0.925], [5.828, 8.25, 7.442], [4.519, 2.372, 0.262], [8.255, 5.299, 8.77], [8.755, 5.067, 3.508], [6.527, 1.51, 5.935], [0.832, 4.302, 0.294]], "Sr": [[1.695, 8.412, 2.026], [0.402, 7.193, 5.859], [1.427, 3.888, 7.644]]}}, "structure_relaxed_by_dft": {"cubic_cell_side_angstrom": 10.726, "positions_angstrom": {"Al": [[5.727, 9.413, 4.675], [7.808, 7.24, 5.519], [8.786, 9.091, 7.674], [8.304, 9.994, 3.97], [6.646, 0.947, 1.729], [8.872, 1.056, 10.529]], "Hf": [[5.353, 4.596, 6.638], [6.346, 0.018, 9.308], [3.827, 6.519, 4.538], [9.669, 2.11, 2.548], [3.541, 9.289, 10.352], [3.591, 0.766, 2.836], [5.603, 8.327, 1.658], [3.875, 5.572, 0.653], [0.622, 10.5, 7.769], [9.06, 2.074, 7.76], [3.757, 1.523, 7.807], [1.204, 1.31, 10.648], [0.568, 1.014, 4.977], [2.911, 7.03, 8.174], [0.028, 7.153, 9.468], [2.821, 9.686, 5.564], [5.024, 3.626, 3.364], [9.042, 9.175, 1.215], [1.728, 4.294, 3.283]], "O": [[10.269, 1.214, 9.406], [7.706, 1.605, 9.206], [4.333, 10.621, 8.999], [0.181, 1.877, 6.769], [8.887, 6.634, 8.677], [10.165, 0.46, 1.122], [5.036, 7.994, 3.628], [1.877, 0.066, 3.652], [2.402, 8.003, 4.483], [3.942, 6.148, 6.577], [5.659, 2.786, 5.211], [5.675, 1.211, 0.278], [2.531, 0.884, 6.222], [4.123, 9.928, 1.714], [7.887, 2.289, 6.236], [6.467, 6.953, 6.633], [2.083, 5.28, 4.921], [0.643, 9.876, 5.79], [8.068, 10.21, 10.441], [9.305, 4.008, 8.363], [0.167, 3.0, 1.126], [0.612, 2.632, 3.753], [9.073, 8.068, 6.339], [1.923, 10.23, 0.346], [6.976, 9.175, 7.98], [7.309, 8.589, 4.525], [5.804, 6.19, 1.221], [10.306, 8.983, 8.637], [3.681, 5.328, 2.884], [5.716, 1.04, 7.204], [6.881, 0.204, 4.939], [9.474, 0.711, 4.028], [8.657, 3.496, 3.525], [3.814, 3.411, 7.035], [2.039, 7.902, 9.785], [4.276, 2.639, 9.416], [1.989, 4.819, 1.22], [5.518, 1.719, 2.799], [8.629, 5.891, 4.802], [1.985, 0.917, 8.788], [7.174, 10.096, 2.374], [10.643, 5.306, 3.257], [10.452, 8.05, 0.555], [3.113, 1.772, 0.949], [3.25, 2.809, 3.54], [10.67, 5.397, 10.442], [9.585, 9.015, 3.115], [1.493, 3.275, 9.794], [5.667, 9.262, 10.619], [8.077, 1.859, 1.272], [2.343, 9.001, 7.418], [7.62, 7.716, 0.972], [4.89, 8.958, 6.226], [9.226, 0.02, 7.291], [1.03, 6.372, 7.763], [3.753, 7.583, 0.976], [5.455, 5.18, 4.681], [4.857, 3.706, 1.119], [4.355, 10.5, 4.393], [7.703, 5.155, 10.377], [4.734, 7.898, 8.623], [8.188, 5.568, 2.205], [6.841, 4.733, 7.952], [3.442, 5.562, 9.487]], "Si": [[7.414, 6.084, 0.919], [5.749, 8.187, 7.412], [4.481, 2.36, 0.227], [8.197, 5.15, 8.789], [9.039, 5.067, 3.475], [6.529, 1.537, 5.841], [0.842, 4.201, 0.2]], "Sr": [[1.445, 8.701, 2.207], [0.267, 7.095, 5.422], [1.426, 3.991, 7.464]]}}, "run_times": ["melt and quench on the learned potential PET-MAD-S 1.6 (with VASP's single points, to correct its pressure), 6 runs (99 to 101 atoms): 2,920 to 3,459 s each on 4 vCPUs (Intel Xeon).", "r²SCAN+rVV10 relaxation in VASP, 6 runs (99 to 101 atoms): 426 to 1,482 s each on 16 vCPUs (AMD EPYC).", "r²SCAN response to a field in VASP, 4 runs (99 to 101 atoms): 1,143 to 1,814 s each on 16 vCPUs (AMD EPYC).", "r²SCAN+rVV10 force constants in VASP, 4 runs (99 to 101 atoms): 623 to 901 s each on 16 vCPUs (AMD EPYC).", "r²SCAN+rVV10 elastic constants in VASP, 5 runs (99 to 101 atoms): 956 to 3,955 s each on 16 vCPUs (AMD EPYC).", "HSE06 levels in VASP, 4 runs (99 to 101 atoms): 182 to 245 s each on 16 vCPUs (AMD EPYC).", "r²SCAN optical spectrum in VASP, 4 runs (99 to 101 atoms): 445 to 863 s each on 16 vCPUs (AMD EPYC).", "r²SCAN+rVV10 elastic constants in VASP, with no result: 1,862 s on 16 vCPUs (AMD EPYC)."]}